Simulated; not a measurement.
{"formula": "C20H20MnN2O8", "space_group": "P-1", "property": "lattice thermal conductivity", "of": {"temperature_K": 600}, "method": {"name": "the phonons' Boltzmann equation with three-phonon, four-phonon and isotope scattering but none by spins, and wave-like tunnelling between branches, on forces from r²SCAN+rVV10", "program": "The DFT code, phono3py 4.13 and FourPhonon 1.3, with our own scripts for the force constants", "known_error": "In our tests near 300 K, some in PBEsol, crystals that were too anharmonic for this method or had imaginary modes came out at 0.3 to 4 times the measured value."}, "notes": ["The forces are those of the ferromagnetic state that was calculated, at 0 K. Heat that the spins carry is left out, and so is their scattering of phonons. That scattering would lower the lattice's part, above all where the spins are disordered. In our test at 300 K, MnF₂, MnO and MnTe, and NiO and Fe₂O₃ with a U, came out at 0.7 to 1.4 times their measured conductivities, but Cr₂O₃ at 3.4 times.", "An element's sites are numbered in the order in which the structure lists them.", "Wavevectors q are in the reciprocal axes of the conventional cell.", "The remaining notes are on the crystal's structure and ground state.", "Without a U, the gap in r²SCAN+rVV10 of a compound with moments on an open d shell can be several times too narrow.", "r²SCAN+rVV10 can choose the wrong magnetic order, or give one to a crystal that really has none."], "caution": "Some of these results are doubtful; see the notes after them.", "values": {"conductivity_W_per_m_K": null}, "structure": {"cell": {"a": 5.614, "b": 8.001, "c": 10.763, "alpha": 105.32, "beta": 96.96, "gamma": 98.8}, "sites": [["N", "2i", 0.0079, 0.2003, 0.1924], ["H", "2i", 0.1299, 0.7722, 0.3898], ["H", "2i", 0.1298, 0.9862, 0.6017], ["H", "2i", 0.2391, 0.5599, 0.2543], ["H", "2i", 0.265, 0.2445, 0.9419], ["H", "2i", 0.3107, 0.727, 0.8738], ["H", "2i", 0.3255, 0.5141, 0.6672], ["H", "2i", 0.3266, 0.1478, 0.2776], ["H", "2i", 0.3378, 0.3519, 0.4937], ["H", "2i", 0.3884, 0.5445, 0.117], ["H", "2i", 0.47, 0.1273, 0.9318], ["Mn", "1a", 0, 0, 0], ["C", "2i", 0.0026, 0.4382, 0.4359], ["C", "2i", 0.1302, 0.7159, 0.13], ["C", "2i", 0.1697, 0.706, 0.79], ["C", "2i", 0.1784, 0.5872, 0.6718], ["C", "2i", 0.1851, 0.2255, 0.2945], ["C", "2i", 0.1895, 0.3413, 0.4161], ["C", "2i", 0.2937, 0.8699, 0.4373], ["C", "2i", 0.292, 0.9909, 0.5565], ["C", "2i", 0.3229, 0.6354, 0.1945], ["C", "2i", 0.4957, 0.122, 0.6195], ["O", "2i", 0.0859, 0.3633, 0.8921], ["O", "2i", 0.209, 0.8574, 0.102], ["O", "2i", 0.3394, 0.1595, 0.9804], ["O", "2i", 0.4675, 0.2385, 0.7325]], "relaxed_in": "r²SCAN+rVV10", "starting_structure": "a measured one from the Crystallography Open Database"}, "ground_state": {"method": "r²SCAN+rVV10", "program": "dft", "energy_above_hull_meV_per_atom": 194, "magnetic_order": "ferromagnetic", "kind_of_order_is_decided_in_this_method": false}, "notes_on_the_results": {"notes": ["The conductivity isn't settled, since the calculation gives its phonons a mean width of 26.1% of their frequencies, counting none as over 100%, which is too wide for the method, whose limit is 8%. That width may be the method's error, since the crystal has stiff bonds, with phonons up to 3505 cm⁻¹, and where such bonds swing, as in a molecular ion, this method can overstate four-phonon scattering. Without four-phonon scattering, whose calculated rates are unsure once they are so high, the mean width would be 4.5%. The fitted force constants give no imaginary phonon.", "The mesh of phonons is too coarse for it. Much of the heat would pass by tunnelling between modes, which this method overestimates in a crystal of weakly bound layers, chains or molecules. The solution itself came to 2.15 W/(m K), as a mean over directions. That and the figures below may be far off, and count as no values. In our tests, crystals that were too anharmonic mostly came out at 0.4 to 0.9 times their measured conductivities, but CuI at 4 times. The force constants were fitted to the forces in 142 randomly displaced supercells, with Born charges found by perturbation theory with PBEsol+U, on the crystal as relaxed in that, with a U of 3.9 eV on Mn.", "By direction, the solution came to 2.57 W/(m K) along a, 1.71 along b and 1.99 along c, and its principal values are 1.36, 2.43 and 2.68. The lowest lies 32° from b. The lowest isn't settled, since much of it is tunnelling between modes, which this method overestimates across weakly bound layers or chains.", "The heat capacity is 2.92 MJ/(m³ K). In displacements as large as classical thermal motion's, the cubic forces are 18% of the harmonic ones. The strongest bonds set that figure, which says little of a loosely held atom. Over all the modes, most of which carry little heat, the phonons' widths are on average 26.1% of their frequencies, and would be 4.5% without four-phonon scattering. Four-phonon collisions make 50% of the scattering of those that carry the heat.", "Half of the heat is carried by phonons below 41 cm⁻¹, and nine tenths below 194, in a spectrum that reaches 3505 and whose widest gap runs from 1660 to 3020. Half is carried by free paths of over 1.7 nm, in modes that hold 0.50% of the heat capacity. Half is carried by phonons that are faster than 2.2 km/s, and half by those that live longer than 0.57 ps. These medians follow whichever modes still carry the heat, so more scattering can raise them.", "By frequency, in steps of 50 cm⁻¹ from zero, the shares of the heat are 55, 23, 8, 5, 3 and 1%, with 5% above 300. By branch, counted from the lowest at each wavevector, the first 6 carry 27, 18, 13, 5, 3 and 5%, and the other 147 together 30%.", "These are the 8 modes with the largest shares of the heat on this mesh of 75 wavevectors, each with its number of equivalent wavevectors, its frequency, speed and lifetime, and their joint share: branch 3 at q = (0, 1/5, 0), ×2, 39 cm⁻¹, 4.2 km/s, 1.9 ps, 8.6%; branch 2 at q = (0, 1/5, 0), ×2, 27 cm⁻¹, 3.5 km/s, 2.1 ps, 6.7%; branch 1 at q = (1/5, −2/5, 1/3), ×2, 32 cm⁻¹, 3.4 km/s, 1.3 ps, 3.6%; branch 8 at q = (1/5, 0, −1/3), ×2, 93 cm⁻¹, 5.3 km/s, 0.35 ps, 3.4%; branch 1 at q = (0, 2/5, −1/3), ×2, 26 cm⁻¹, 4.7 km/s, 0.57 ps, 3.2%; branch 1 at q = (0, 1/5, 0), ×2, 17 cm⁻¹, 1.9 km/s, 3.5 ps, 3.1%; branch 2 at q = (1/5, −1/5, 1/3), ×2, 41 cm⁻¹, 3.9 km/s, 0.62 ps, 2.7%; branch 1 at q = (0, 0, 1/3), ×2, 23 cm⁻¹, 2.7 km/s, 1.0 ps, 2.7%. The modes nearest Γ also stand for the longer waves that the mesh misses, so their shares, and those of the lowest frequencies, depend on the mesh. The four-phonon rates are sampled at random, so the lifetime and share of a mode that is scattered mostly that way can be far off.", "It would be 15% higher without four-phonon scattering, the same with one isotope of each element, and the same by relaxation times. Tunnelling between modes gives 94% of it, or 2.0 W/(m K), which is left out of the shares of the heat above. In grains of 100 nm, whose walls scatter every phonon, it is 2.15 W/(m K), or 100% as much. That includes 2.0 W/(m K) of tunnelling, which was calculated again with the walls' scattering added to the modes' widths. Of the heat in those grains, tunnelling aside, half is carried below 42 cm⁻¹ and nine tenths below 196, and the lowest three branches carry 57%. Tunnelling isn't calculated again for the mean values without four-phonon scattering and with one isotope of each element, but is held at 2.0 W/(m K).", "By the fitted force constants, the lowest optical mode at Γ is 46 cm⁻¹, with 52% of its kinetic energy on C, 28% on O (13% on O1) and 10% on Mn; and the lowest mode of the waves that double the cell, at q = (0, 1/2, 1/2), is 25 cm⁻¹, with 44% of its kinetic energy on C, 21% on Mn and 20% on O. Under 40 cm⁻¹ the fit can be off by tens of cm⁻¹, and can hide a weak instability. A mode can be low because its atoms are heavy, so these shares needn't show which atom is held most loosely.", "At 600 K its phonons are strongly damped. Heat then also shifts their frequencies, which is left out, and can change the value by a third or more. The widths and the four-phonon share may be too high, and the conductivity too low, since the crystal has stiff bonds, with phonons up to 3505 cm⁻¹, and where such bonds swing, as in a molecular ion, this method can overstate four-phonon scattering. Hydrogen's zero-point motion is large, and its effect on the force constants is left out. In our test, r²SCAN gave LiH 1.5 times its measured conductivity, and NaH 3 times a pressed pellet's.", "In its harmonic spectrum, by frozen waves, a mode at Γ or on the zone's boundary is too soft, beside the calculation's noise, to be sure of its frequency or that it's real.", "The remaining notes are on the crystal's structure and ground state.", "Its volume ends 6% smaller than in the measured structure from which it began. The calculation leaves out thermal and zero-point expansion.", "The magnetic order is undecided, since the lowest states are too close to rank with confidence.", "The gap depends on the order: in r²SCAN+rVV10 and on the same k-points, another state, with opposed spins and no net moment, has a gap that is 0.07 eV wider."]}, "run_times": {"this_property": ["Drawing of randomly displaced supercells: 14 s on 4 vCPUs (AMD EPYC).", "r²SCAN+rVV10 single point, 146 runs (spin-polarised): from 14 s (153 atoms, 4 k-points) to 2.6 min (255 atoms, 6 k-points) on 16 vCPUs, summing to 2.1 h.", "PBEsol+U single point (51 atoms, 24 k-points, spin-polarised): 7 s on 16 vCPUs (AMD EPYC).", "PBEsol+U relaxation, 2 runs (51 atoms, spin-polarised): 27 s (24 k-points, 15 steps) and 2.1 min (84 k-points, 2 steps) on 16 vCPUs.", "PBEsol+U single point with band energies, 2 runs (51 atoms, 84 k-points, spin-polarised): 47 s (bands at 83 k-points) and 1.7 min (bands at 116 k-points) on 16 vCPUs.", "PBEsol+U DFPT permittivity and Born charges with their ground state (51 atoms, 60 k-points, further k-points of its own for the field's response, spin-polarised): 3.0 min on 16 vCPUs (AMD EPYC).", "phono3py and FourPhonon, phonon Boltzmann transport with three-phonon scattering and randomly sampled four-phonon processes, after a fit of force constants to given forces (51 atoms, 75 three-phonon q-points): 2.5 h on 16 vCPUs (AMD EPYC).", "Together these used 76 vCPU-hours."]}}